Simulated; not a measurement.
{"formula": "Ir6GaAl5", "space_group": "Cmmm", "property": "electric field gradients and quadrupole couplings", "method": {"name": "r²SCAN", "program": "dft", "known_error": "These runs use's own PAW data, which differ from the ground state's."}, "notes": ["The gradients are for atoms at rest. Vzz is the tensor's principal value of largest size. A coupling is the size of eQVzz/h, for the isotope's tabulated quadrupole moment Q (Stone, IAEA, INDC(NDS)-0833, 2021). A site's number counts its element's sites in the structure's order.", "Spin–orbit coupling is left out, which can move the gradients at and beside Ir. In our tests it moved some heavy elements' by next to nothing, and Bi's in Bi₂Se₃ by over half."], "caution": "Some of these results are doubtful; see the notes after them.", "structure": {"cell": {"a": 4.24, "b": 12.721, "c": 5.996}, "sites": [["Ir", "4k", 0, 0, 0.251], ["Ir", "8n", 0, 0.333, 0.2506], ["Ga", "2b", 0.5, 0, 0], ["Al", "2c", 0.5, 0, 0.5], ["Al", "4i", 0, 0.1675, 0], ["Al", "4j", 0, 0.1669, 0.5]], "relaxed_in": "r²SCAN", "starting_structure": "a calculated one from the Alexandria database"}, "values": {"sites": {"Ir1": {"Vzz_1e21_V_per_m2": -0.87, "asymmetry": 0.58, "Vzz_axis": "along b", "isotope": "191Ir", "quadrupole_coupling_size_MHz": 17.2, "highest_NQR_line_MHz": 9.09}, "Ir2": {"Vzz_1e21_V_per_m2": 0.9, "asymmetry": 0.09, "Vzz_axis": "along its bonds to Al and Ga", "isotope": "191Ir", "quadrupole_coupling_size_MHz": 17.8, "highest_NQR_line_MHz": 8.92}, "Ga": {"Vzz_1e21_V_per_m2": -0.09, "asymmetry": 0.07, "isotope": "69Ga", "quadrupole_coupling_size_MHz": 0.358, "highest_NQR_line_MHz": 0.179}, "Al1": {"Vzz_1e21_V_per_m2": 0.25, "asymmetry": 0.9, "isotope": "27Al", "quadrupole_coupling_size_MHz": 0.902, "highest_NQR_line_MHz": 0.242}, "Al2": {"Vzz_1e21_V_per_m2": -0.13, "asymmetry": 0.08, "isotope": "27Al", "quadrupole_coupling_size_MHz": 0.465, "highest_NQR_line_MHz": 0.139}, "Al3": {"Vzz_1e21_V_per_m2": 0.06, "asymmetry": 0.63, "isotope": "27Al", "quadrupole_coupling_size_MHz": 0.211, "highest_NQR_line_MHz": 0.059}}}, "ground_state": {"method": "r²SCAN", "program": "dft", "energy_above_hull_meV_per_atom": 5, "magnetic_order": "none"}, "notes_on_the_results": {"notes": ["At Ir2, a coarser mesh of k-points changes the gradient by 15%.", "By Löwdin's projections in the DFT code, Ir1's d orbitals hold 8.19 electrons, and dxy + dx²−y² − (dxz + dyz)/2 − dz² is 0.00, with z along the axis of Vzz; Ir2's d orbitals hold 8.20 electrons, and dxy + dx²−y² − (dxz + dyz)/2 − dz² is +0.01, with z along the axis of Vzz. These counts move charge from anions to cations, so they compare only between sites with like neighbours, and to about 0.03 electron. A positive imbalance makes Vzz more positive, but uneven p orbitals, which aren't counted, often outweigh it.", "The gradient at Ir1 and Ir2 is less sure than the known error says.", "At Ga, Al1, Al2 and Al3, a coarser mesh of k-points may change the gradient by up to a quarter, or by 0.04 × 10²¹ V/m² where it is small.", "Where the asymmetry is near 1, Vzz's sign and axis say little.", "The remaining notes are on the crystal's structure and ground state.", "The crystal's relaxation began in space group P2/m with 12 atoms in the primitive cell, and ended within 0.03 Å of the higher symmetry of space group Cmmm."]}, "run_times": {"this_property": ["r²SCAN single point with electric field gradients (12 atoms, 1,200 k-points): 2.5 min on 4 vCPUs (Intel Xeon).", "r²SCAN single point with electric field gradients on a coarser k-mesh as a check (12 atoms, 540 k-points): 45 s on 4 vCPUs (Intel Xeon).", "r²SCAN single point (12 atoms, 540 k-points): 15 s on 16 vCPUs (AMD EPYC).", "Together these used 17 vCPU-minutes."]}}